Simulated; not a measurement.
{"formula": "MgRu2Ga2", "space_group": "P4/mbm", "property": "surface energy and work function", "of": {"face": "(2 1 0)", "terminations": ["Mg, with Ga at 0.30 Å beneath it as cut", "Ga, with Ga at 0.12 Å and Ru at 0.75 Å beneath it as cut"]}, "method": {"name": "r²SCAN on a slab", "program": "dft", "known_error": "In our r²SCAN tests, work functions were 0.2 eV too low on average and up to 0.7 (37 faces of 16 crystals), and five elements' mean surface energies within 21% of measurement; compounds' are untested."}, "notes": ["The surface stress is rough: in our test on one face of a metal, it went from 0.8 to 1.9 N/m with the mesh and the thickness.", "The slab's two sides differ, so its energy and stress are their means, and any pair of numbers is in the order of the terminations.", "The slab is bare and stoichiometric. A learned potential (PET-OMat) chose its cut and starting positions, from which r²SCAN relaxed it, with its middle held. A reconstruction may have been missed, and no other thickness was tried."], "structure": {"cell": {"a": 6.911, "c": 3.076}, "sites": [["Mg", "2a", 0, 0, 0], ["Ru", "4h", 0.1606, 0.6606, 0.5], ["Ga", "4g", 0.3653, 0.8653, 0]], "relaxed_in": "r²SCAN", "starting_structure": "a calculated one from the Open Quantum Materials Database", "slab": {"atoms": 40, "thickness_A": 12.4, "surface_cell": {"a": 3.08, "b": 15.45, "gamma": 90.0}}}, "values": {"mean_surface_energy_J_per_m2": 1.71, "work_function_eV": [3.82, 4.3], "mean_tensile_surface_stress_averaged_over_directions_N_per_m": 2.3, "outer_atoms_move_out_from_slab_middle_A": [{"Mg": -0.1}, {"Ga": -0.15}]}, "ground_state": {"method": "r²SCAN", "program": "dft", "energy_above_hull_meV_per_atom": 0, "magnetic_order": "none"}, "notes_on_the_results": {"notes": ["The cut breaks 16.8 Mg–Ru (3.02 Å), 16.8 Ru–Ga (2.52 to 2.56 Å), 12.6 Mg–Ga (2.69 Å), 2.1 Ga–Ga (2.63 Å) and 2.1 Ru–Ru (3.14 Å) bonds per nm², for the two new faces together.", "Another cut of this face gives 1.71 J/m²."]}, "run_times": {"this_property": ["The learned potential PET-OMat, first guess at the structure, which DFT may not use (10 atoms): 8 s on 4 vCPUs (AMD EPYC).", "The learned potential PET-OMat, screening and relaxations of candidate slabs, 3 runs (at most 112 atoms): from 98 s (1 face) to 5.6 min (9 faces) on 16 vCPUs (AMD EPYC), summing to 9.6 min.", "r²SCAN relaxation in a fixed cell, 6 runs (cell with vacuum): from 34 s (30 atoms, 48 k-points, 5 steps) to 4.1 min (80 atoms, 24 k-points, 4 steps) on 16 vCPUs, summing to 11 min.", "r²SCAN single point, 11 runs: from 9 s (10 atoms, 1,440 k-points) to 3.2 min (80 atoms, 36 k-points, cell with vacuum) on 16 vCPUs, summing to 11 min.", "Together these used 8.4 vCPU-hours.", "These runs were for 6 cuts of its faces together."]}}